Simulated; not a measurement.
{"material": "amorphous SiO₂/largely crystalline HfO₂ with an oxide layer of 75% P and 25% La", "family": "dipole layers between amorphous silica and largely crystalline hafnia", "design": {"dopant": "La", "codopant": "P", "share": 75}, "added_cations_1e14_per_cm2": {"La": 1.81, "P": 5.44}, "method": "Learned potentials made this structure. NEP89 quenched the two films, and PET-MAD relaxed them, and then, with every mass set to 25 u, melted the middle of the stack at 5000 K, held it at 3200 K for 4.5 ps, cooled it to 1400 K in 9 ps and then to 100 K, and relaxed it. r²SCAN at 500 eV (PAW, Γ point, dipole correction) then relaxed it for up to 12 steps, towards 0.12 eV/Å. Atoms tagged 0 stayed where the potentials put them, and those tagged 2 moved as one body. The undoped stacks' and crystalline oxides' values were calculated beforehand in the DFT code, with the same PAW files. A threshold shift is the vacuum step of a blank, which is the same stack with a layer of HfO₂, less this stack's. In trials with P alone, no chain of bonds joined the silica to the hafnia in 3 of 16 cells. The shift of such a cell is that of two separate faces with the oxide between them, and not of a bonded gate stack.", "check_against_measurements": "This method missed its check: for six elements, differences between mean shifts were 0.32 V off, where 0.25 was allowed and predicting no change gives 0.44. That supports a large change's direction, and not its size. The other quantities are unchecked. No measured shift was compared for P.", "limits": "There is no silicon channel, gate metal or fixed charge, and the layer was put at the interface by hand. The potentials have no explicit long-range electrostatics. PET-MAD's energies favour large dipoles more than r²SCAN's do, so it probably exaggerates differences between layers. The slab's free faces can set its gap. The melt's height is fixed by an assumed volume for each oxide, which the added thickness mostly repeats.", "note": "This is one small glass. Its step scatters from glass to glass by 0.6 to 1.2 V, depending on the layer, so only the mean of many is a prediction. A state's shares are as the DFT code divides it among the atoms, and another division would give other shares.", "zero_of_the_shifts": "The blank only adds HfO₂ to HfO₂, which should shift nothing, yet its vacuum step lies 0.26 ± 0.05 V from that of the stack with no layer, for an unknown cause. So the zero of these shifts is unsure by about that much, and those from the blank were mostly more negative than the measured ones.", "threshold_shift_of_all_cells_V": {"mean": -0.51, "standard_error": 0.103, "cells": 127, "mean_from_the_stack_with_no_layer": -0.246}, "r2SCAN": {"vacuum_step_hafnia_less_silica_eV": 1.163, "slab_gap_eV": 2.589, "highest_filled_state_shares": {"Si": 0.0, "O": 0.96, "Hf": 0.04, "La": 0.0, "P": 0.0}, "lowest_empty_state_shares": {"Si": 0.36, "O": 0.63, "Hf": 0.0, "La": 0.0, "P": 0.0}, "threshold_shift_V": -2.941, "largest_force_left_eV_per_angstrom": 1.419, "dopants": {"La": {"effective_coordination_number": 5.41, "oxygen_bond_angstrom": 2.414, "share_of_its_oxygens_on_Si": 0.2, "share_of_its_oxygens_on_Hf": 0.2}, "P": {"effective_coordination_number": 3.91, "oxygen_bond_angstrom": 1.54, "share_of_its_oxygens_on_Si": 0.08, "share_of_its_oxygens_on_Hf": 0.71}}, "Si_O_Si_bridges": 45, "oxygens_on_one_Si": 5, "O_O_bonds": 0}, "structure_from_the_learned_potentials": {"cell_angstrom": [10.5, 10.5, 30.0], "elements": "Si O O Si O O O O O O O O O O Si O O O O Si O Si O Si O O O Si O O Si O Si Si O O O O O Si O O Si Si Si Si Si O O O O O O Si Si O O O Si Si Si Si O O O O O O Si Si O O O O O Hf O O Hf Hf O O O Hf Hf O Hf O Hf O O Hf O O O O O O O O O O Hf Hf O Hf O Hf Hf Hf O O Hf O O O O O O O O Hf O O O O O O Hf O O Hf O Hf Hf O Hf O Hf Hf Hf O O O O O La P P O P O O O O O O O O O O P O P P O La O O O", "tags": "01100000110010110111111101010010011001101110101111100110110000110000011012222112121222122211122222122121112111112111221112112121122211112221212211111111111111111111111111", "positions_angstrom": [[5.218, 5.362, 7.91], [1.488, 6.424, 10.963], [7.939, 3.923, 8.947], [4.324, 3.213, 6.021], [1.137, 1.319, 5.836], [6.629, 0.207, 6.039], [0.399, 10.289, 7.991], [4.559, 6.758, 7.35], [2.686, 4.142, 9.969], [9.106, 0.251, 12.548], [2.836, 3.386, 5.379], [2.194, 7.564, 6.566], [1.003, 8.735, 9.935], [7.838, 1.337, 8.156], [2.126, 2.782, 9.307], [8.715, 6.347, 9.846], [4.456, 1.588, 6.149], [8.874, 8.845, 9.578], [6.484, 7.171, 10.748], [8.648, 1.728, 12.987], [5.381, 5.272, 9.447], [4.039, 10.196, 9.201], [3.197, 1.373, 9.646], [6.104, 2.93, 11.557], [0.028, 6.51, 5.418], [9.135, 9.112, 14.511], [10.154, 7.907, 7.572], [1.406, 8.022, 11.366], [5.563, 3.87, 5.144], [4.366, 4.037, 7.443], [10.148, 2.879, 10.853], [4.326, 9.26, 6.198], [7.028, 4.199, 5.846], [9.116, 5.023, 9.032], [0.274, 8.543, 12.444], [3.38, 8.829, 8.562], [7.637, 2.713, 6.055], [4.455, 10.234, 10.758], [3.802, 1.623, 14.634], [1.472, 2.885, 6.115], [4.032, 5.898, 11.484], [8.313, 8.231, 12.039], [8.088, 7.692, 10.534], [0.607, 7.782, 6.248], [2.53, 5.198, 11.302], [0.201, 0.11, 6.369], [9.339, 9.148, 12.936], [6.26, 4.539, 11.708], [9.786, 2.835, 12.46], [7.155, 2.174, 12.506], [2.766, 8.381, 12.1], [1.792, 2.91, 7.707], [9.182, 0.542, 6.058], [5.555, 5.825, 10.936], [7.745, 2.384, 9.333], [9.522, 5.233, 7.468], [6.314, 2.339, 10.058], [1.006, 2.181, 10.323], [10.381, 8.952, 8.804], [7.81, 1.194, 6.554], [5.103, 0.162, 6.591], [3.623, 8.076, 7.137], [10.183, 4.298, 10.052], [8.94, 1.949, 10.311], [5.194, 0.178, 8.198], [0.514, 9.245, 5.534], [6.644, 5.122, 7.141], [0.252, 3.848, 5.642], [9.777, 5.136, 5.88], [3.75, 1.115, 11.314], [1.972, 4.388, 12.556], [8.309, 4.967, 5.159], [4.584, 6.94, 19.477], [5.494, 8.398, 23.031], [5.495, 5.679, 22.846], [1.997, 6.934, 24.428], [1.996, 5.68, 22.846], [5.516, 9.737, 19.07], [8.989, 5.332, 20.643], [5.492, 1.678, 24.42], [7.131, 1.611, 19.928], [3.742, 0.385, 24.784], [3.852, 4.517, 21.215], [7.243, 9.516, 23.317], [0.244, 4.271, 23.334], [1.991, 3.154, 23.038], [3.926, 8.713, 18.611], [7.24, 2.826, 24.854], [8.991, 1.678, 24.422], [8.994, 3.157, 23.041], [9.895, 3.02, 16.174], [1.103, 7.106, 18.585], [4.516, 1.909, 20.097], [7.243, 8.08, 24.85], [1.987, 0.43, 22.833], [8.998, 5.685, 22.852], [8.99, 0.432, 22.833], [1.996, 8.4, 23.03], [1.981, 8.805, 19.284], [0.241, 2.825, 24.856], [5.492, 0.428, 22.832], [4.365, 9.199, 16.636], [3.744, 4.268, 23.327], [3.79, 5.367, 18.205], [2.014, 5.463, 19.316], [5.704, 5.77, 20.754], [3.745, 8.082, 24.849], [1.887, 0.005, 20.647], [2.034, 3.828, 20.626], [8.778, 9.017, 16.516], [8.878, 9.027, 18.541], [3.752, 9.846, 21.13], [5.494, 6.932, 24.429], [7.502, 6.867, 20.582], [5.454, 3.866, 15.004], [5.566, 4.574, 19.026], [7.24, 0.384, 24.789], [3.747, 5.637, 24.801], [2.95, 0.618, 18.627], [8.732, 4.229, 19.029], [0.202, 4.378, 21.221], [3.745, 9.517, 23.313], [7.165, 4.342, 21.134], [6.061, 0.166, 15.403], [7.245, 5.637, 24.807], [5.214, 8.509, 14.428], [8.995, 8.403, 23.039], [0.118, 9.575, 21.128], [5.444, 1.989, 15.759], [5.494, 3.153, 23.035], [0.252, 5.638, 24.81], [1.99, 1.678, 24.421], [6.813, 8.602, 16.448], [7.101, 3.223, 18.927], [5.781, 0.305, 20.66], [7.29, 9.567, 21.227], [0.246, 9.519, 23.315], [0.239, 0.384, 24.79], [8.997, 6.935, 24.435], [8.869, 8.619, 20.407], [7.243, 4.271, 23.332], [8.896, 6.904, 16.019], [3.742, 2.826, 24.85], [0.249, 8.081, 24.848], [0.342, 8.131, 16.747], [1.56, 1.919, 20.513], [1.296, 4.127, 14.753], [2.508, 0.972, 14.067], [4.462, 4.955, 15.5], [0.407, 5.713, 17.072], [8.801, 2.013, 16.102], [9.069, 0.601, 16.6], [3.308, 4.247, 16.328], [2.917, 7.095, 17.526], [1.341, 1.888, 14.268], [4.82, 2.017, 17.618], [3.762, 5.652, 14.357], [5.12, 5.825, 16.561], [0.643, 6.524, 14.739], [2.692, 0.814, 12.473], [2.982, 3.248, 18.716], [5.61, 9.19, 15.713], [10.096, 6.938, 19.984], [3.758, 1.906, 18.783], [10.4, 6.759, 16.061], [7.425, 2.48, 16.807], [2.92, 7.926, 14.302], [8.351, 1.893, 14.587], [4.601, 2.361, 11.843], [2.29, 10.113, 14.637]]}, "structure_after_r2SCAN": {"cell_angstrom": [10.5, 10.5, 30.0], "elements": "Si O O Si O O O O O O O O O O Si O O O O Si O Si O Si O O O Si O O Si O Si Si O O O O O Si O O Si Si Si Si Si O O O O O O Si Si O O O Si Si Si Si O O O O O O Si Si O O O O O Hf O O Hf Hf O O O Hf Hf O Hf O Hf O O Hf O O O O O O O O O O Hf Hf O Hf O Hf Hf Hf O O Hf O O O O O O O O Hf O O O O O O Hf O O Hf O Hf Hf O Hf O Hf Hf Hf O O O O O La P P O P O O O O O O O O O O P O P P O La O O O", "tags": "01100000110010110111111101010010011001101110101111100110110000110000011012222112121222122211122222122121112111112111221112112121122211112221212211111111111111111111111111", "positions_angstrom": [[5.218, 5.362, 7.91], [1.625, 6.342, 10.896], [7.983, 3.91, 8.945], [4.324, 3.213, 6.021], [1.137, 1.319, 5.836], [6.629, 0.207, 6.039], [0.399, 10.289, 7.991], [4.559, 6.758, 7.35], [2.813, 4.097, 9.887], [9.206, 0.149, 12.365], [2.836, 3.386, 5.379], [2.194, 7.564, 6.566], [1.072, 8.616, 9.799], [7.838, 1.337, 8.156], [2.201, 2.742, 9.284], [8.8, 6.335, 9.823], [4.456, 1.588, 6.149], [8.892, 8.846, 9.58], [6.585, 7.14, 10.763], [8.773, 1.594, 12.9], [5.457, 5.279, 9.432], [4.072, 10.178, 9.218], [3.243, 1.317, 9.625], [6.194, 2.896, 11.603], [0.028, 6.51, 5.418], [9.556, 9.096, 14.385], [10.154, 7.907, 7.572], [1.597, 7.961, 11.224], [5.563, 3.87, 5.144], [4.366, 4.037, 7.443], [10.242, 2.85, 10.841], [4.326, 9.26, 6.198], [7.028, 4.199, 5.846], [9.169, 4.997, 9.038], [0.491, 8.531, 12.261], [3.38, 8.829, 8.562], [7.637, 2.713, 6.055], [4.631, 10.269, 10.724], [4.66, 1.04, 14.144], [1.472, 2.885, 6.115], [4.14, 5.85, 11.466], [8.513, 8.104, 12.043], [8.178, 7.653, 10.548], [0.607, 7.782, 6.248], [2.65, 5.114, 11.241], [0.201, 0.11, 6.369], [9.583, 9.082, 12.819], [6.408, 4.503, 11.673], [9.913, 2.715, 12.446], [7.232, 2.077, 12.551], [3.021, 8.359, 11.768], [1.792, 2.91, 7.707], [9.182, 0.542, 6.058], [5.673, 5.782, 10.936], [7.802, 2.373, 9.343], [9.522, 5.233, 7.468], [6.406, 2.299, 10.105], [1.081, 2.15, 10.284], [10.381, 8.952, 8.804], [7.81, 1.194, 6.554], [5.103, 0.162, 6.591], [3.623, 8.076, 7.137], [10.252, 4.269, 10.034], [9.022, 1.943, 10.284], [5.194, 0.178, 8.198], [0.514, 9.245, 5.534], [6.644, 5.122, 7.141], [0.252, 3.848, 5.642], [9.777, 5.136, 5.88], [3.863, 1.103, 11.3], [2.117, 4.235, 12.438], [8.309, 4.967, 5.159], [5.3, 6.508, 19.226], [6.282, 7.837, 22.69], [6.283, 5.118, 22.505], [2.785, 6.372, 24.087], [2.784, 5.119, 22.505], [6.35, 9.235, 18.676], [9.785, 4.789, 20.298], [6.28, 1.117, 24.079], [8.114, 1.006, 19.849], [4.53, -0.176, 24.443], [4.631, 3.96, 20.87], [8.031, 8.955, 22.976], [1.032, 3.71, 22.993], [2.779, 2.592, 22.697], [4.686, 8.289, 18.306], [8.029, 2.264, 24.513], [9.779, 1.117, 24.081], [9.782, 2.595, 22.7], [10.311, 2.764, 15.851], [1.891, 6.661, 18.295], [5.686, 1.497, 19.363], [8.031, 7.519, 24.509], [2.775, -0.132, 22.492], [9.786, 5.123, 22.511], [9.779, -0.13, 22.492], [2.784, 7.839, 22.689], [2.734, 8.333, 18.998], [1.03, 2.264, 24.514], [6.28, -0.134, 22.491], [5.056, 8.689, 16.272], [4.532, 3.707, 22.986], [4.584, 4.93, 17.915], [2.755, 4.963, 18.946], [6.48, 5.348, 20.433], [4.533, 7.52, 24.508], [2.673, -0.49, 20.34], [2.822, 3.339, 20.274], [9.403, 8.711, 16.373], [9.578, 8.634, 18.344], [4.566, 9.373, 20.742], [6.283, 6.371, 24.088], [8.288, 6.318, 20.283], [5.982, 3.465, 14.586], [6.333, 4.181, 18.734], [8.029, -0.178, 24.448], [4.535, 5.075, 24.46], [3.808, 0.113, 18.354], [9.446, 3.648, 18.74], [0.977, 3.844, 20.874], [4.533, 8.955, 22.972], [7.909, 3.79, 20.807], [6.827, -0.368, 15.126], [8.033, 5.076, 24.466], [6.005, 8.001, 14.11], [9.783, 7.842, 22.698], [0.91, 9.04, 20.814], [6.335, 1.553, 15.24], [6.282, 2.591, 22.694], [1.04, 5.076, 24.469], [2.779, 1.117, 24.08], [7.499, 8.071, 16.234], [7.776, 2.682, 18.996], [6.616, -0.247, 20.303], [8.022, 8.949, 20.902], [1.034, 8.957, 22.974], [1.027, -0.178, 24.449], [9.785, 6.374, 24.094], [9.665, 8.094, 20.176], [8.032, 3.709, 22.991], [9.666, 6.712, 15.574], [4.53, 2.265, 24.509], [1.037, 7.52, 24.507], [1.037, 7.902, 16.554], [2.426, 1.42, 20.19], [1.78, 3.894, 14.744], [3.144, 0.648, 14.04], [5.067, 4.568, 15.176], [1.093, 5.456, 16.652], [9.272, 1.725, 16.011], [9.67, 0.338, 16.439], [3.886, 3.934, 16.009], [3.678, 6.67, 17.252], [2.203, 1.652, 14.689], [5.314, 1.509, 16.892], [4.401, 5.348, 14.067], [5.834, 5.345, 16.236], [1.48, 6.46, 14.441], [2.792, 0.741, 12.412], [3.788, 2.75, 18.375], [6.348, 8.676, 15.425], [10.85, 6.416, 19.632], [4.594, 1.429, 18.274], [11.164, 6.627, 15.723], [7.947, 2.115, 16.762], [3.682, 7.633, 13.891], [8.529, 1.626, 14.539], [4.655, 2.404, 11.787], [2.89, 9.737, 14.451]]}, "run_times": ["melt and quench of 2 cells with the learned potential PET-MAD, 64 runs (170 atoms): 2,454 to 5,757 s each on 4 vCPUs (AMD EPYC, Intel Xeon).", "r²SCAN relaxation, 128 runs (170 atoms): 108 to 1,222 s each on 16 vCPUs (AMD EPYC, Intel Xeon).", "HSE06 single point, 4 runs (170 atoms): 408 to 921 s each on 16 vCPUs (AMD EPYC, Intel Xeon)."]}